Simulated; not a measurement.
{"defect": "a vacancy of O", "passivant": "F", "place": "0.5 Å into the amorphous SiO₂ from interface 2, amorphous InGaZnO₄ over amorphous SiO₂", "stack": "amorphous SiO₂ on amorphous InGaZnO₄ (model 2)", "series": ["the passivants of one O vacancy (at O176, a vacancy of O) in a stack of amorphous SiO₂ on amorphous InGaZnO₄ (model 2), by the passivant", "F at the O vacancy of amorphous SiO₂ in a stack of amorphous SiO₂ on amorphous InGaZnO₄ (model 2), by its depth at interface 2, amorphous InGaZnO₄ over amorphous SiO₂"], "model": "The clean cell has 245 atoms and is 11.0 × 11.0 Å in the plane. It repeats 14 Å of amorphous InGaZnO₄ and 13 Å of amorphous SiO₂, with no vacuum. The periodic stack has 14 Å of amorphous InGaZnO₄ and 13 Å of amorphous SiO₂, with two abrupt interfaces and no hydrogen. Both glasses were melted and quenched together, with walls to keep their cations from mixing, on the learned potential NEP89, and then annealed on the learned potential PET-MAD, while a restraint kept the layers from polarising along the normal. This one was chosen from 8 that r²SCAN relaxed, by their energies, gaps, built-in fields and odd coordinations. r²SCAN aged it by keeping whichever of 280 local disturbances lowered it, and relaxed its atoms and its period at a fixed area. It is one model of many possible local structures.", "method": "Plane-wave PAW DFT in our DFT code, with waves that fade out about a cutoff of 510 eV and end at 561, the one k-point (¼, ¼, ¼) and 0.01 eV of Gaussian smearing. The meta-GGA r²SCAN and the screened hybrid HSE06 each relaxed all the atoms, at a fixed lattice. The learned potential PET-MAD, which knows no charge, relaxed 58 starts of the bare defect and 44 with the passivant, and proposed their forms. Rough neutral single points, and then the relaxed states' orbitals, suggested which charges could be stable with the Fermi level between about -0.8 and 4.2 eV on HSE06's scale below. No charge past ±4 was tried, nor past ±2 in a cell that differs from the clean one only by an O atom or an added H. r²SCAN relaxed the likeliest forms, and any that were built by rule, with the charge +2, +1 or 0 when bare and +1 or 0 with the passivant. In each charge that the bare defect or the passivated one held, it also relaxed any new form among the lowest two that another learned potential found from those forms and 32 or more distortions. For the bare and the passivated defect that search had two rounds, whose starts and forms are counted together, repeats included. The second had more and other distortions, and handed up to twice as many forms to r²SCAN. HSE06 relaxed the lowest of them, and further starts. Each charge's lowest state was then solved again with a free spin and a search for lower electronic states. A charge counts only if it stays at the defect, and its periodic images are removed by this study's own solution of Komsa and Pasquarello's model for layered dielectrics. The single points are only of the charges that HSE06 holds. So small a cell can't show a shallow level. A layer's band edges are calculated apart, in the same functional on a k-mesh, and lined up by the potential at its inner atoms. They are the bulk material's, and lack a thin layer's confinement, though a monolayer's are those of the lone sheet. A crystal's have r²SCAN's shift from spin–orbit coupling, which nothing else has, and a glass's lie in the tails of its bands. No energy has vibrations or temperature.", "known_errors": "Against 10 measured activation energies of H₂'s reaction with dangling bonds and of the H's loss, with zero-point terms, HSE06 was 0.35 eV off on average (16% of their size). That missed our marks, but beat predicting no change between like cases. The others' mean misses were: HISS 0.36 eV (17%), r²SCAN 0.39 eV (18%). At the Si and Ge of a channel, its barriers counted from H₂ in the gas were on average 0.33 eV too low (21%), and its energies to free an H atom 0.48 eV too high (18%). Some of the measured barriers count from H₂ dissolved in the oxide, which could move that first error by 0.1 eV (6%) either way. Those are all in Si, SiGe, SiC or SiO₂, and no other material's, passivant's or step's energy was checked. r²SCAN's anharmonic X–H stretches were on average 2.6% from 12 measured ones, some of them on free surfaces. That failed our check, as it did no better between like cases than predicting no change. Against 10 measured levels of dangling bonds at Si and SiC under SiO₂, HSE06 was 0.58 eV off on average (28% of the gap). That failed our check, as it did no better between like cases than predicting no change. On Si its +1/0 levels were on average 0.31 eV too low (28%), and its 0/−1 levels 0.13 eV too high (12%). On SiC those of a C adatom over a second-layer C, which may not be the measured centre, were 2.01 eV too high (62%). Against 46 measured levels of main-group defects in bulk crystals, placed in the middle of such stacks' channels, HSE06 gave a value for 43, and was 0.13 eV off on average (7% of the gap). That missed our marks, but beat predicting no change between like cases. Against 24 measured levels of transition metals placed likewise, HSE06 was 0.18 eV off on average (13% of the gap). That passed our check. Against 9 measured levels in insulators, which are less surely assigned, HSE06 gave a value for 7, and was 0.54 eV off on average (8% of the insulator's calculated gap), mostly too low. That missed our marks, but beat predicting no change between like cases. Against 36 measured valence offsets at insulators, HSE06 was 0.73 eV off on average (36% of their size), mostly too low. That missed our marks, but beat predicting no change between like cases. HSE06's isotropic hyperfine couplings were a median of 22% from 9 measured ones. That missed our marks, but beat predicting no change between like cases. This stack's HSE06 barrier for holes from amorphous InGaZnO₄ into amorphous SiO₂, as a mean over its interfaces, is 0.48 eV (30%) under one laboratory's measurement. A 4×4 k-mesh moved r²SCAN's formation energies of seven defects by up to 0.03 eV (about 1%) in a stack on Si that is 12 Å wide, and a Si vacancy's by 0.18 eV (about 5%) in one of 11 Å. The search for forms had one round unless the method says two, and it can miss a lower one, above all in a glass. After one round, a harder search put some charge over 0.1 eV lower in r²SCAN in 18 of 70 random defects, by 0.55 eV on average (19% of those formation energies) and up to 1.3. After two, a third round did so in 8 of 50 others, by 0.47 eV on average (23% of those formation energies) and up to 1.0. A state with fewer than two unpaired electrons had our DFT code's light search for lower electronic states, and its standard one lowered none of 180 such states. In 139 defects, VASP's r²SCAN levels on the same structures differed by 0.02 eV on average (0.8% of the first layer's HSE06 gap). In 73 cases drawn at random, a wider search from another seed found a passivated form over 0.1 eV lower in r²SCAN for 21, by up to 3.44 eV (74% of its binding energy). In 69 cases, VASP's r²SCAN binding energy on the same structures differed by 0.03 eV on average (0.5%).", "notes": ["The lone interstitial: In HSE06's charge 0 it brings the new bond Si155–F246. In HSE06's charge −1 it brings the new bond Si150–F246.", "Bare: In HSE06 these atoms have left their sites in the clean stack, by up to 1.9 Å: in charge +2 and 0, Si142. The energies and levels of such a charge include that rearrangement.", "Bare: In charge 0 the atoms ended in different forms in HSE06 and r²SCAN, so part of their difference is one of structure.", "Bare: The defect may have further levels in its own layer's wider gap, since a charge whose orbital lies in the bands of amorphous InGaZnO₄ can't be kept on it here.", "Bare: At a level outside the gap of amorphous InGaZnO₄, one of the two charges would in time give its carrier to those bands. It stays at the defect here, since this thin cell's gap is wider or its own atoms hold it.", "With the passivant: In HSE06 these atoms have left their sites in the clean stack, by up to 2.1 Å: in charge +1, Si142. The energies and levels of such a charge include that rearrangement.", "With the passivant: In charge +1 the atoms ended in different forms in HSE06 and r²SCAN, so part of their difference is one of structure.", "With the passivant: Other charges were tried only in r²SCAN, which gave none that HSE06 took up. This cell can't show a shallow level.", "With the passivant: The defect may have further levels in its own layer's wider gap, since a charge whose orbital lies in the bands of amorphous InGaZnO₄ can't be kept on it here.", "Bare: In a separate study of the same states, a cell of twice the area moved HSE06's level +2/+1 by +0.36 eV (14% of the gap). So the levels aren't converged to better than that."], "conventions": "Edges, levels and orbitals count from each functional's own valence edge of amorphous InGaZnO₄, where that layer comes nearest to the bare defect, though a lone interstitial inside that layer counts from the edge at its own place. A built-in field makes that edge vary with depth, which moves any energy that changes the charge. A binding energy is what it takes to remove the passivant, and a reaction energy is negative where passivation gives energy off. An energy at an edge or at mid-gap has the Fermi level there in amorphous InGaZnO₄, and each defect in its lowest held charge. Atoms keep their numbers in the clean stack, added ones follow those, and z runs across the layers. Each near atom is at its periodic image nearest the defect, so a bond may cross the cell's edge. An IAO charge is an atom's charge in our DFT code's intrinsic atomic orbitals.", "band_edges_eV": {"HSE06": {"amorphous InGaZnO₄": {"valence": 0.0, "conduction": 2.62}, "amorphous SiO₂": {"valence": -0.76, "conduction": 6.71}}, "HISS": {"amorphous InGaZnO₄": {"valence": 0.0, "conduction": 3.55}, "amorphous SiO₂": {"valence": -0.9, "conduction": 7.64}}, "TASK": {"amorphous InGaZnO₄": {"valence": 0.0, "conduction": 2.47}, "amorphous SiO₂": {"valence": -0.96, "conduction": 7.53}}, "r²SCAN": {"amorphous InGaZnO₄": {"valence": 0.0, "conduction": 1.51}, "amorphous SiO₂": {"valence": -0.73, "conduction": 5.63}}}, "binding_energy_eV": {"against a free F atom": {"with both in charge +1": {"HSE06": 6.73, "HISS": 6.82, "r²SCAN": 6.92}, "at the valence edge": {"HSE06": 3.62, "HISS": 3.22, "r²SCAN": 4.68}, "at mid-gap": {"HSE06": 4.94, "HISS": 4.99, "r²SCAN": 5.44}, "at the conduction edge": {"HSE06": 6.2, "HISS": 6.19, "r²SCAN": 6.19}}, "against interstitial F, as found at one place 5.4 Å into the amorphous SiO₂": {"at the valence edge, where HSE06 gives that the charge 0": {"r²SCAN": 3.03}, "at mid-gap, where HSE06 gives that the charge 0": {"r²SCAN": 3.79}, "at the conduction edge, where HSE06 gives that the charge −1": {"HSE06": 4.26, "r²SCAN": 4.23}}}, "reaction_energy_at_mid-gap_eV": {"exchanging atoms with F₂ molecules": {"HSE06": -4.16, "HISS": -4.35, "r²SCAN": -4.58}}, "effect on the gap of amorphous InGaZnO₄": {"bare, it has a deep level in the gap; with the passivant, it has the charge +1 across the gap, as a fixed charge or an ionised donor": ["HSE06", "HISS"], "bare, it has the charge +2 across the gap, as a fixed charge or an ionised donor; with the passivant, it has the charge +1 across the gap, as a fixed charge or an ionised donor": ["r²SCAN"]}, "lowest_held_charges_as_the_Fermi_level_rises_through_that_gap": {"bare": {"HSE06": ["+2", "0"], "HISS": ["+2", "0"], "TASK": ["+2", "0"], "r²SCAN": ["+2"]}, "passivated": {"HSE06": ["+1"], "HISS": ["+1"], "r²SCAN": ["+1"]}}, "charge_transition_levels_eV": {"bare": {"+2/0": {"HSE06": 2.6, "HISS": 3.26, "TASK": 1.59}, "+1/0, which are never the lowest together in HSE06": {"HSE06": 2.09, "HISS": 2.92, "TASK": 0.63, "r²SCAN": 1.29}}, "passivated": "No deep level was found."}, "agreement_of_the_functionals": {"spread_of_the_binding_energy_at_mid-gap": "0.50 eV, or 10% of HSE06's binding energy", "all_give_the_reaction_with_the_elements_one_sign": true, "all_give_one_effect_on_the_gap": false}, "bare_at_mid-gap_in_HSE06": [{"charge": "+2", "net_spin_moment_mu_B": 0, "atoms": [{"atom": "Si142", "bonds_angstrom": {"O83": 1.58, "O64": 1.595, "O61": 1.627, "O67": 1.891}, "bond_angles_degrees": [97.1, 105.4, 106.7, 111.2, 115.8, 120.8], "iao_charge": 1.8, "iao_charge_in_the_clean_stack": 1.76}, {"atom": "Zn43", "bonds_angstrom": {"O124": 1.909, "O139": 1.922, "O236": 1.953, "O68": 2.222}, "bond_angles_degrees": [87.8, 90.8, 99.0, 109.2, 120.0, 130.2], "iao_charge": 1.51, "iao_charge_in_the_clean_stack": 1.5}, {"atom": "Zn42", "bonds_angstrom": {"O209": 1.855, "O137": 1.917, "O236": 1.966}, "bond_angles_degrees": [98.2, 110.8, 136.5], "iao_charge": 1.5, "iao_charge_in_the_clean_stack": 1.51}, {"atom": "Zn41", "bonds_angstrom": {"O189": 1.802, "O219": 1.822, "O139": 2.066}, "bond_angles_degrees": [91.6, 112.9, 147.2], "iao_charge": 1.47, "iao_charge_in_the_clean_stack": 1.5}, {"atom": "O61", "bonds_angstrom": {"Si142": 1.627, "Si148": 1.674}, "bond_angles_degrees": [152.9], "iao_charge": -0.91, "iao_charge_in_the_clean_stack": -0.96}, {"atom": "Zn45", "bonds_angstrom": {"O228": 1.919, "O72": 1.958, "O63": 2.005, "O187": 2.055}, "bond_angles_degrees": [84.1, 86.5, 100.5, 112.2, 125.0, 153.7], "iao_charge": 1.5, "iao_charge_in_the_clean_stack": 1.5}, {"atom": "O189", "bonds_angstrom": {"Zn41": 1.802, "Ga9": 1.843, "Zn54": 1.994}, "bond_angles_degrees": [116.7, 118.7, 122.4], "iao_charge": -1.14, "iao_charge_in_the_clean_stack": -1.18}], "distances_across_the_defect_angstrom": {"Zn43–Zn42": 3.52, "Si142–Zn42": 5.23, "Si142–Zn43": 5.24}, "new_bonds_angstrom": {"Zn43–O68": 2.22, "O67–Si142": 1.89}, "broken_bonds_angstrom": {"Zn41–O61": 3.34, "Zn45–O189": 3.04}, "largest_move_of_a_host_atom_angstrom": {"within 5 Å": 1.56, "beyond": 0.44}, "included_correction_for_periodic_images_eV": 0.27}], "passivated_in_HSE06": [{"charge": "+1", "net_spin_moment_mu_B": 0, "atoms": [{"atom": "F246", "bonds_angstrom": {"Si142": 1.647, "Zn42": 2.106}, "bond_angles_degrees": [136.2], "iao_charge": -0.58}, {"atom": "Ga9", "bonds_angstrom": {"O189": 1.803, "O81": 1.855, "O103": 1.882, "O121": 1.91}, "bond_angles_degrees": [90.5, 91.6, 98.3, 98.6, 113.8, 162.5], "iao_charge": 1.07, "iao_charge_in_the_clean_stack": 1.05}, {"atom": "O83", "bonds_angstrom": {"Si142": 1.593, "In22": 2.076}, "bond_angles_degrees": [113.5], "iao_charge": -0.88, "iao_charge_in_the_clean_stack": -0.85}, {"atom": "In22", "bonds_angstrom": {"O227": 2.017, "O83": 2.076, "O81": 2.158, "O209": 2.181, "O92": 2.235}, "iao_charge": 1.23, "iao_charge_in_the_clean_stack": 1.26}, {"atom": "O206", "bonds_angstrom": {"Si142": 1.616, "Si175": 1.628}, "bond_angles_degrees": [158.3], "iao_charge": -0.91, "iao_charge_in_the_clean_stack": -0.91}, {"atom": "Zn41", "bonds_angstrom": {"O219": 1.854, "O189": 1.894, "O61": 1.986}, "bond_angles_degrees": [90.3, 133.2, 133.3], "iao_charge": 1.49, "iao_charge_in_the_clean_stack": 1.5}, {"atom": "O139", "bonds_angstrom": {"Zn43": 1.988, "In26": 2.049, "Zn53": 2.113, "In37": 2.386}, "bond_angles_degrees": [94.0, 94.2, 98.0, 106.2, 113.1, 142.7], "iao_charge": -1.09, "iao_charge_in_the_clean_stack": -1.11}, {"atom": "Zn45", "bonds_angstrom": {"O228": 1.915, "O72": 1.944, "O63": 2.001, "O187": 2.078}, "bond_angles_degrees": [85.2, 85.4, 103.0, 112.2, 121.5, 153.4], "iao_charge": 1.51, "iao_charge_in_the_clean_stack": 1.5}], "new_bonds_angstrom": {"Zn42–F246": 2.11, "Zn43–O61": 2.09, "Zn53–O139": 2.11, "Si142–O206": 1.62, "Si142–F246": 1.65}, "broken_bonds_angstrom": {"Ga9–O83": 2.47, "In22–O206": 3.12, "Zn41–O139": 2.7, "Zn45–O189": 3.26, "O61–Si142": 4.35}, "largest_move_of_a_host_atom_angstrom": {"within 5 Å": 2.13, "beyond": 0.66}, "included_correction_for_periodic_images_eV": 0.09, "near_atoms_angstrom": {"F246": [0.0, 0.0, 0.0], "Si142": [1.04, -1.08, -0.68], "Zn42": [-1.24, 0.06, 1.7], "O64": [1.77, -0.17, -1.79], "O206": [0.03, -2.25, -1.14], "O83": [2.02, -1.7, 0.42], "O209": [-0.25, -1.47, 2.34], "O123": [1.23, 2.25, -1.11], "Si163": [1.15, 1.24, -2.36], "O117": [-0.35, 0.77, -2.79], "O236": [-0.3, 1.44, 2.75], "Zn43": [1.22, 2.61, 1.95], "O137": [-3.18, 0.37, 1.54], "Si175": [-1.37, -3.05, -1.34], "Zn54": [0.74, -0.15, 3.56], "In22": [1.09, -3.06, 1.68], "O189": [2.57, 0.08, 2.74], "O61": [3.12, 2.27, 1.17], "Ga9": [3.58, -1.35, 2.31], "O81": [2.59, -2.66, 3.18], "Zn41": [3.69, 1.59, 2.95], "O227": [-0.15, -4.2, 2.8], "O139": [1.92, 3.53, 3.57], "O103": [4.53, -2.65, 1.33], "O92": [2.43, -4.78, 1.2], "O228": [1.38, 0.68, 5.29], "In26": [1.26, 2.7, 5.32], "O121": [5.17, -0.85, 3.23], "Zn53": [0.89, 5.37, 3.7], "O187": [2.03, -1.86, 5.99], "Zn45": [3.02, -0.04, 5.96], "O219": [4.48, 2.4, 4.42], "In37": [3.93, 4.39, 4.54], "O72": [4.95, -0.26, 5.96], "O63": [3.32, 1.01, 7.64]}}], "higher_forms_with_the_passivant": {"charge +1": {"r²SCAN": [{"eV_higher": 0.09, "net_spin_moment_mu_B": 0, "new_bonds_angstrom": {"Zn42–F246": 2.13, "Zn43–O61": 2.08, "Zn53–O139": 2.12, "Si142–O206": 1.63, "Si142–F246": 1.64}, "broken_bonds_angstrom": {"In22–O206": 2.95, "Zn41–O139": 2.74, "Zn45–O189": 3.18, "O61–Si142": 4.24}}, {"eV_higher": 1.88, "net_spin_moment_mu_B": 0, "new_bonds_angstrom": {"Zn42–F246": 1.9, "Zn43–F246": 2.01, "O67–Si142": 1.92}, "broken_bonds_angstrom": {"Zn41–O61": 3.07}}]}}, "charges_tried_and_not_held_with_the_passivant": {"r²SCAN": {"0": "an electron lay in the stack's own empty states, wholly or in part"}}, "run_times": ["r²SCAN relaxation in our DFT code, 50 runs (244 to 246 atoms): 64 to 651 s each on 16 vCPUs (AMD EPYC, AMD EPYC 9755, AMD EPYC 9R45, Intel Xeon, Intel Xeon 6975P-C).", "search of the defect's forms with the learned potential PET-MAD, 6 runs (244 to 246 atoms): 192 to 907 s each on 16 vCPUs (AMD EPYC, Intel Xeon).", "r²SCAN single point with a search for lower states in our DFT code, 7 runs (244 to 246 atoms): 119 to 278 s each on 16 vCPUs (AMD EPYC, Intel Xeon 6975P-C).", "r²SCAN rough single points on the proposed forms in our DFT code, 16 runs (244 to 246 atoms): 64 to 200 s each on 16 vCPUs (AMD EPYC, AMD EPYC 9755, Intel Xeon 6975P-C).", "relaxations with a learned potential, and not DFT, 12 runs (244 to 246 atoms): 7 to 20 s each on one shared H100.", "HSE06 relaxation in our DFT code, 6 runs (244 to 245 atoms): 499 to 1,099 s each on 16 vCPUs (AMD EPYC, AMD EPYC 9755, Intel Xeon, Intel Xeon 6975P-C).", "HSE06 single point with a search for lower states in our DFT code, 6 runs (244 to 246 atoms): 36 to 54 s each on one H200.", "HSE06 relaxation in our DFT code, 4 runs (244 to 246 atoms): 28 to 36 s each on one H200.", "HISS single point with a search for lower states in our DFT code, 4 runs (244 to 245 atoms): 58 to 79 s each on one H200.", "TASK single point with a search for lower states in our DFT code, 4 runs (244 to 245 atoms): 170 to 302 s each on 16 vCPUs (AMD EPYC).", "HSE06 single point with a search for lower states in our DFT code (245 atoms): 827 s on 32 vCPUs (Intel Xeon).", "HISS single point with a search for lower states in our DFT code (245 atoms): 1,557 s on 32 vCPUs (AMD EPYC 9755)."]}